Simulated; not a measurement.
{"formula": "ZnInGaO4", "space_group": "R3m", "property": "band gap", "method": {"name": "HSE06, without phonons or spin–orbit coupling, but for the values that name the coupling", "program": "dft", "known_error": "In our tests on 31 oxides and halides of Zn, Cd, Ga, In, Ge, Sn or Sb, HSE06's gap was nearly always narrower than the measured one, by 0.55 eV on average."}, "notes": ["Coordinates of k are in the reciprocal axes of the conventional cell."], "structure": {"cell": {"a": 3.311, "c": 25.763}, "sites": [["Zn", "3a", 0, 0, 0], ["In", "3a", 0, 0, 0.2157], ["Ga", "3a", 0, 0, 0.4316], ["O", "3a", 0, 0, 0.0978], ["O", "3a", 0, 0, 0.3553], ["O", "3a", 0, 0, 0.5074], ["O", "3a", 0, 0, 0.9235]], "relaxed_in": "r²SCAN", "starting_structure": "a calculated one from the Materials Project"}, "values": {"band_gap_eV": 3.02, "gap_type": "direct", "valence_top_at": "Γ", "conduction_bottom_at": "Γ", "least_direct_gap_eV": 3.02, "band_gap_with_spin_orbit_eV": 3.0}, "measured": ["Measured on InGaZnO4 (phase not stated): band gap 3.4 eV.", "Measured on InGaZnO4 (R-3m): band gap 3.5 eV (single crystal).", "Measured on InGaZnO4 (R-3m): band gap 3.27 eV (powder, optical gap)."], "ground_state": {"method": "r²SCAN", "program": "dft", "energy_above_hull_meV_per_atom": 22, "band_gap_eV": 1.77, "magnetic_order": "none"}, "notes_on_the_results": {"notes": ["The valence bands are as high at the zone-boundary point k = (0, 0, 1.5), to within 0.01 eV.", "The gap with spin–orbit coupling is HSE06's, less the 0.02 eV that the coupling takes from the gap in r²SCAN on this structure."]}, "run_times": {"this_property": ["HSE06 single point with band energies (7 atoms, 121 k-points, bands at 2 k-points): 43 s on 16 vCPUs (AMD EPYC).", "r²SCAN+SOC single point with band energies (7 atoms, 121 k-points, with a search for the band edges): 12 s on 16 vCPUs (AMD EPYC).", "Together these used 15 vCPU-minutes.", "Of these, the runs added for a study of the band edges with spin–orbit coupling used 3.2 vCPU-minutes."]}}